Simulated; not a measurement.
{"formula": "Fe3Sn2Ge", "space_group": "P6/mmm", "property": "magnetic moments under pressure", "method": {"name": "r²SCAN, from cells of slightly less and more volume with the shape and atoms relaxed, at 0 K", "program": "dft", "known_error": "In our tests of r²SCAN on three strongly magnetic metals, the net moment's fall with pressure was within 12% of the measured one in two of them, but three times too small in YFe₂, and in 29 crystals whose d ln m/d ln V was 1 or more, another meta-GGA found no magnetic order in half, and typically differed by a factor of two in the rest."}, "notes": ["The values leave out spin–orbit coupling.", "The remaining notes are on the crystal's structure and ground state.", "r²SCAN puts the magnetic metals Cr, Fe and Co too low in energy beside many of their compounds, so one that has been made can seem unstable, most of all where that element is among its competing phases. r²SCAN puts grey tin, the reference for Sn, about 0.1 eV per atom too far below white tin, the metal (against the real difference in Mehl et al., arXiv:2010.07168). So a metal's formation energy can be about 0.1 eV too high for each Sn atom, as our fit to measured intermetallics also finds, with a wide scatter. That changes its energy above the hull only where elemental Sn is a competing phase.", "r²SCAN can give a metal moments that are too large, or that the real one lacks, and can choose the wrong order."], "values": {"log_moment_slope_with_log_volume": 0.89, "hydrostatic_bulk_modulus_GPa": 102}, "structure": {"cell": {"a": 5.122, "c": 4.573}, "sites": [["Fe", "3f", 0.5, 0, 0], ["Sn", "2d", "1/3", "2/3", 0.5], ["Ge", "1a", 0, 0, 0]], "relaxed_in": "r²SCAN", "starting_structure": "a calculated one from the Open Quantum Materials Database"}, "ground_state": {"method": "r²SCAN", "program": "dft", "energy_above_hull_meV_per_atom": 117, "magnetic_order": "ferromagnetic"}, "notes_on_the_results": {"notes": ["With 2% less and more volume (steps of 0.02 in ln V), and the shape and atoms relaxed, in the same magnetic order, the pressure changes by +2.12 and −1.97 GPa, which is a bulk modulus of 102 GPa. Each 1% of volume changes a by 0.30% and c by 0.39%.", "The integral of the spin density's size, which is 1.42 μB per atom, changes by −1.84% when squeezed and by +1.72% when stretched, so d ln m/d ln V is 0.89. The net moment changes by −0.107 and +0.090 μB per formula unit."]}, "run_times": {"this_property": ["r²SCAN relaxation in a fixed cell, 5 runs (6 atoms, 1,100 k-points, spin-polarised, 1 step): 7 to 11 s each on 16 vCPUs (AMD EPYC), summing to 46 s."]}}